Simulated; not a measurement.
{"formula": "TlAg2AsS4", "space_group": "I222", "property": "lattice thermal conductivity", "of": {"temperature_K": 300}, "method": {"name": "the phonons' Boltzmann equation with three-phonon, four-phonon and isotope scattering, and wave-like tunnelling between branches, on forces from r²SCAN", "program": "The DFT code, phono3py 4.13 and FourPhonon 1.3, with our own scripts for the force constants", "known_error": "In our tests near 300 K, some in PBEsol, crystals that were too anharmonic for this method or had imaginary modes came out at 0.3 to 4 times the measured value."}, "notes": ["The crystal is taken as perfectly ordered, and any mixing of its elements on one kind of site, as in a solid solution, would usually lower the conductivity, and greatly if their masses differ widely.", "Wavevectors q are in the reciprocal axes of the conventional cell.", "The vibrations are calculated without spin–orbit coupling, which can shift them with such heavy atoms.", "The remaining notes are on the crystal's structure and ground state.", "r²SCAN puts Cu's and Ag's filled d levels too high, so such a compound's gap is typically 0.6 to 1.1 eV too narrow, and can close."], "caution": "Some of these results are doubtful; see the notes after them.", "values": {"conductivity_W_per_m_K": null}, "structure": {"cell": {"a": 6.71, "b": 6.933, "c": 8.214}, "sites": [["Tl", "2a", 0, 0, 0], ["Ag", "4j", 0, 0.5, 0.1972], ["As", "2c", 0, 0, 0.5], ["S", "8k", 0.1882, 0.1866, 0.3502]], "relaxed_in": "r²SCAN", "starting_structure": "a calculated one from the Alexandria database"}, "ground_state": {"method": "r²SCAN", "program": "dft", "energy_above_hull_meV_per_atom": 0, "magnetic_order": "none"}, "notes_on_the_results": {"notes": ["The conductivity isn't settled, since at 300 K the calculated widths of its phonons are on average 31.7% of their frequencies, counting none as over 100%, and we trust this perturbation theory only up to 8%. Without four-phonon scattering, whose calculated rates are unsure once they are so high, the mean width would be 10.6%. The fitted force constants give no imaginary phonon.", "The solution itself came to 0.29 W/(m K), as a mean over directions. That and the figures below may be far off, and count as no values. In our tests, crystals that were too anharmonic mostly came out at 0.4 to 0.9 times their measured conductivities, but CuI at 4 times. The force constants were fitted to the forces in 178 randomly displaced supercells, with Born charges found by perturbation theory with r²SCAN.", "By direction, the solution came to 0.46 W/(m K) along a, 0.21 along b and 0.20 along c.", "The heat capacity is 1.62 MJ/(m³ K). In displacements as large as classical thermal motion's, the cubic forces are 22% of the harmonic ones. The strongest bonds set that figure, which says little of a loosely held atom. Over all the modes, most of which carry little heat, the phonons' widths are on average 31.7% of their frequencies, and would be 10.6% without four-phonon scattering. Four-phonon collisions make 39% of the scattering of those that carry the heat.", "Half of the heat is carried by phonons below 89 cm⁻¹, and nine tenths below 242, in a spectrum that reaches 407 and whose widest gap runs from 266 to 360. Half is carried by free paths of over 0.51 nm, in modes that hold 6.3% of the heat capacity. Half is carried by phonons that are faster than 1.3 km/s, and half by those that live longer than 0.51 ps. These medians follow whichever modes still carry the heat, so more scattering can raise them. Those figures are of the mean over directions. In the worst one, half of the heat is carried by modes that hold 2.3% of the heat capacity, and the carriers' velocities have a median component that way of 0.75 km/s, and their lifetimes a median of 0.56 ps. In the best, those are 3.8%, 1.3 km/s and 0.48 ps.", "By frequency, in steps of 50 cm⁻¹ from zero, the shares of the heat are 35, 19, 14, 16, 8, 3, 0 and 5%, with 1% above 400. By branch, counted from the lowest at each wavevector, the first 6 carry 8, 16, 2, 1, 1 and 1%, and the other 18 together 70%.", "These are the 8 modes with the largest shares of the heat on this mesh of 1,458 wavevectors, each with its number of equivalent wavevectors, its frequency, speed and lifetime, and their joint share: branch 2 at q = (1/9, 1/9, 0), ×4, 11 cm⁻¹, 1.6 km/s, 8.0 ps, 2.0%; branch 2 at q = (0, 0, 1/9), ×2, 7 cm⁻¹, 1.5 km/s, 19 ps, 1.8%; branch 1 at q = (0, 0, 1/9), ×2, 2 cm⁻¹, 1.2 km/s, 21 ps, 1.2%; branch 2 at q = (1/9, 1/9, 1/9), ×8, 12 cm⁻¹, 1.4 km/s, 3.6 ps, 1.2%; branch 2 at q = (0, 1/9, 1/9), ×4, 11 cm⁻¹, 1.6 km/s, 4.6 ps, 1.1%; branch 2 at q = (0, 1/9, 0), ×2, 9 cm⁻¹, 1.6 km/s, 6.9 ps, 1.0%; branch 2 at q = (1/9, 0, 0), ×2, 10 cm⁻¹, 1.7 km/s, 5.6 ps, 0.9%; branch 1 at q = (1/9, 0, 0), ×2, 7 cm⁻¹, 1.3 km/s, 7.8 ps, 0.8%. The modes nearest Γ also stand for the longer waves that the mesh misses, so their shares, and those of the lowest frequencies, depend on the mesh. The four-phonon rates are sampled at random, so the lifetime and share of a mode that is scattered mostly that way can be far off.", "It would be 43% higher without four-phonon scattering, the same with one isotope of each element, and the same by relaxation times, which treat every collision as resisting the flow. Tunnelling between modes gives 63% of it, or 0.18 W/(m K), which is left out of the shares of the heat above. Our own correction for the longest sound waves, which phono3py's mesh samples poorly, gives 2% of the conductivity. In grains of 100 nm, whose walls scatter every phonon, it is 0.28 W/(m K), or 97% as much. That includes 0.18 W/(m K) of tunnelling, which was calculated again with the walls' scattering added to the modes' widths. Of the heat in those grains, tunnelling aside, half is carried below 93 cm⁻¹ and nine tenths below 243, and the lowest three branches carry 25%. With tunnelling, the conductivity within such a grain is 0.46 W/(m K) along a, 0.20 along b and 0.19 along c. Tunnelling isn't calculated again for the mean values without four-phonon scattering and with one isotope of each element, but is held at 0.18 W/(m K).", "By the fitted force constants, the lowest optical mode at Γ is 15 cm⁻¹, with 52% of its kinetic energy on Ag, 25% on Tl and 21% on S; and the lowest mode of the waves that double the cell, at q = (1/2, 1/2, 0), is 22 cm⁻¹, with 70% of its kinetic energy on Tl and 20% on Ag. Under 40 cm⁻¹ the fit can be off by tens of cm⁻¹, and can hide a weak instability. A mode can be low because its atoms are heavy, so these shares needn't show which atom is held most loosely.", "At 300 K its phonons are strongly damped. Heat then also shifts their frequencies, which is left out, and can change the value by a third or more.", "A separate calculation of its harmonic spectrum, by frozen waves, found no imaginary mode at its own wavevectors."]}, "run_times": {"this_property": ["Drawing of randomly displaced supercells: 1 s on 4 vCPUs (AMD EPYC).", "r²SCAN single point, 102 runs: from 6 s (40 atoms, 2×2×2 k-mesh) to 41 s (40 atoms, 16 k-points) on 16 vCPUs, summing to 28 min.", "r²SCAN single point, 80 runs: from 19 s (24 atoms, 9 k-points) to 47 s (32 atoms, 9 k-points) on 4 vCPUs (Intel Xeon), summing to 40 min.", "r²SCAN DFPT permittivity and Born charges with their ground state (8 atoms, 5×5×5 k-mesh, further k-points of its own for the field's response): 28 s on 16 vCPUs (Intel Xeon).", "phono3py and FourPhonon, phonon Boltzmann transport with three-phonon scattering and randomly sampled four-phonon processes, after a fit of force constants to given forces (8 atoms, 1,458 three-phonon q-points): 4.4 min on 16 vCPUs (AMD EPYC).", "Together these used 11 vCPU-hours."]}}